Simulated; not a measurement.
{"formula": "PbS", "space_group": "P2_1/m", "property": "relaxed structure and formation energy", "method": {"name": "r²SCAN+rVV10", "program": "dft"}, "notes": ["A learned potential took the relaxation's first steps, and DFT finished it. No distortion of lower symmetry was looked for, except any that an order of spins or orbitals brings, so the crystal may be unstable against one.", "The values with spin–orbit coupling rest on a further run, with no atom moved. All the others leave it out. In our tests on four compounds of Pb, formation energies lay 0.12 eV per atom below measured enthalpies on average without the coupling, and 0.03 below with it.", "The hull is built from a list of measured and predicted phases of these elements, in the same method. Most of those were relaxed by a learned potential and then loosely by DFT, which in a few left the potential's cell as it was.", "Without spin–orbit coupling, which lowers free atoms of Tl, Pb, Bi and Po, the cohesive energy is too high.", "A label such as Pb1 counts that element's sites, in the structure's order.", "The formation energy is relative to fcc Pb and orthorhombic S₈."], "caution": "Some of these results are doubtful; see the notes after them.", "values": {"formation_energy_eV_per_atom": -0.573, "energy_above_hull_meV_per_atom": 98, "cohesive_energy_eV_per_atom": 3.66, "band_gap_eV": 0.92, "gap_is_direct": false, "least_direct_gap_eV": 1.05, "density_g_per_cm3": 6.82, "volume_Å3_per_atom": 29.13, "magnetic_order": "none", "formation_energy_with_spin_orbit_eV_per_atom": -0.473, "band_gap_with_spin_orbit_eV": 0.82, "least_direct_gap_with_spin_orbit_eV": 0.93, "dimensions_of_bonding": 3, "is_polar": false, "nearest_neighbours_Å": {"Pb–S": 2.7}, "neighbours": {"Pb1": "4 S (2 at 2.70, 1 at 2.92 and 1 at 2.97 Å) [PbS₄, all to one side, with angles of 84, 95 and 161°]", "Pb2": "6 S at 2.75 to 3.25 Å [PbS₆ octahedron, uneven bonds, angles 75 to 110°]", "S1": "5 Pb (2 at 2.70, 1 at 2.92 and 2 at 3.25 Å)", "S2": "5 Pb at 2.75 to 3.02 Å"}, "shortest_distances_of_other_pairs_Å": {"Pb–Pb": 3.89}, "lowest_mixture_of_other_formulas": [{"formula": "PbS2", "space_group": "I4/mcm", "share_of_atoms": 0.75, "formation_energy_eV_per_atom": -0.421, "structure_is_from": "the Materials Project"}, {"formula": "Pb", "share_of_atoms": 0.25}], "energy_above_that_mixture_meV_per_atom": -257}, "measured": ["Measured on PbS (rock salt): band gap 0.4 eV (end member of PbS-SrS alloy series).", "Measured on PbS (NaCl type, Fm-3m): band gap 0.42 eV (300 K, direct).", "Measured on PbS (Fm-3m): cohesive energy 574.2 kJ/mol (standard enthalpy of atomisation at 298 K).", "Measured on PbS (Fm-3m): cohesive energy 570 kJ/mol (heats of formation).", "Measured on PbS (NaCl type, Fm-3m): cohesive energy 135.9 kcal/mol, or 2.947 eV per atom.", "Measured on PbS (rock salt, Fm-3m): density 7.6 g/cm³ (300 K).", "Measured on PbS (phase not stated): density 7500 kg/m³ (cubic).", "Measured on PbS (galena, Fm-3m): density 7.597 g/cm³ (at STP).", "Measured on PbS (Fm-3m): formation enthalpy -100.4 kJ/mol (298 K).", "Measured on PbS (Fm-3m): formation enthalpy -100 kJ/mol (298 K).", "Measured on PbS (rocksalt, Fm-3m): smallest direct gap 0.41 eV (300 K).", "Measured on PbS (Fm-3m): volume 26.15 Å³/atom (diffraction).", "Measured on PbS (Fm-3m): volume 25.91 Å³/atom (150 K, diffraction).", "Measured on PbS (Fm-3m): volume 26.06 Å³/atom (250 K, diffraction)."], "structure": {"cell": {"a": 5.869, "b": 3.979, "c": 9.98, "beta": 88.99}, "sites": [["Pb", "2e", 0.2372, 0.25, 0.1182], ["Pb", "2e", 0.7607, 0.25, 0.394], ["S", "2e", 0.0674, 0.25, 0.8452], ["S", "2e", 0.2476, 0.25, 0.4156]], "relaxed_in": "r²SCAN+rVV10", "before_relaxation": {"source": "a calculated one from the Open Quantum Materials Database", "space_group": "P2_1/m", "cell": {"a": 5.941, "b": 4.04, "c": 10.376, "beta": 92.63}, "sites": [["Pb", "2e", 0.2001, 0.25, 0.1331], ["Pb", "2e", 0.75, 0.25, 0.3941], ["S", "2e", 0.1069, 0.25, 0.85], ["S", "2e", 0.2394, 0.25, 0.4234]]}}, "notes_on_the_results": {"notes": ["Through its 4 S, Pb1 shares a face with 1 Pb, edges with 2 Pb, and corners with 9 Pb (Pb–S–Pb 88 to 138°). Through its 6 S, Pb2 shares a face with 1 Pb, edges with 6 Pb, and corners with 9 Pb (Pb–S–Pb 88 to 172°).", "The crystal lies 98 meV per atom above another structure of this formula, a measured one (COD 9013402) in space group Fm-3m. That structure has a formation energy of −0.671 eV per atom and 26.2 Å³ per atom, and is listed with 2 atoms in its primitive cell. On its own mesh of k-points, that structure's gap is 0.9 eV in r²SCAN+rVV10 (a full calculation, which looks between those k-points, may find it up to 1 eV narrower, or closed).", "No moments survive from a start with parallel spins.", "The band gap is indirect, from a point near k = (0.4, 0, −0.24) to the zone-boundary point k = (0.5, 0, 0). At their nearest, the two edges' k-points lie 0.19 Å⁻¹ apart. The least direct gap lies at a point near k = (0.43, 0, −0.16). Here k is in the reciprocal axes of the conventional cell.", "Spin–orbit coupling narrows the gap in r²SCAN+rVV10 little, if at all. In our tests on such compounds of Pb, Bi or Po, that gap was typically 20 to 30% narrower than HSE06's, which may itself be too wide."], "on_the_method": {"known_error": "On compounds with a large volume per atom in our tests, it missed measured formation enthalpies by 0.06 eV per atom and volumes by 1.7% on average. Its competing phases and elements may have used any of our builds. Put on one zero, their energies agreed within 0.13 meV per atom in nine of ten, but about one magnetic run in fifty ended in another state."}}, "run_times": {"relaxation_and_ground_state": ["The learned potential PET-MAD, first guess at the structure, which DFT may not use (8 atoms): 15 s on 4 vCPUs (AMD EPYC).", "r²SCAN+rVV10 single point, 2 runs (8 atoms): 9 s (60 k-points) and 14 s (40 k-points, spin-polarised) on 4 vCPUs (Intel Xeon).", "r²SCAN+rVV10 relaxation, 2 runs (8 atoms, 40 k-points): 12 s (2 steps) and 24 s (9 steps) on 4 vCPUs (Intel Xeon).", "r²SCAN+rVV10 relaxation (8 atoms, 168 k-points, 7 steps): 16 s on 16 vCPUs (Intel Xeon).", "r²SCAN+rVV10 single point with band energies (8 atoms, 96 k-points, bands at 169 k-points): 37 s on 16 vCPUs (Intel Xeon).", "r²SCAN+rVV10 single point with band energies, 3 runs (8 atoms, 96 k-points): from 8 s (bands at 40 k-points) to 19 s (bands at 35 k-points) on 4 vCPUs, summing to 39 s.", "r²SCAN+rVV10+SOC single point with band energies (8 atoms, 60 k-points, bands at 16 k-points): 8 s on 16 vCPUs (AMD EPYC).", "Together these used 24 vCPU-minutes."]}}